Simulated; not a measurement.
{"formula": "BaNiRh2", "space_group": "R-3m", "property": "magnetocrystalline anisotropy and orbital moments", "method": {"name": "r²SCAN with spin–orbit coupling, in the projected form, by second variation, summed by tetrahedra", "program": "dft", "known_error": "On 20 ferromagnetic metals in our tests, given their measured structures and orders, it had the measured easy direction for 16 and the anisotropy constant within a factor of two for 10, but another order can reverse its sign. r²SCAN has no unique form for spins that can tilt. On 60 random magnets with small cells, in the DFT code but with smearing, older PAW data and coarser k-meshes, the spin–orbit part in its multicollinear form, which we trust less, differed from the projected form's by a median of 21%, and had the other sign for 6. In the projected form, second variation came within 10% of self-consistent runs for 56 of the 58 of those that had both."}, "notes": ["The anisotropy is for 0 K, and includes the dipolar energy. We haven't tested the orbital moments against measurements.", "The remaining notes are on the crystal's structure and ground state.", "r²SCAN can give a metal moments that are too large, or that the real one lacks, and can choose the wrong order."], "caution": "The crystal's structure or ground state is in some doubt; see the notes after the results.", "structure": {"cell": {"a": 4.328, "c": 16.57}, "sites": [["Ba", "3a", 0, 0, 0], ["Ni", "3b", 0, 0, 0.5], ["Rh", "6c", 0, 0, 0.1808]], "relaxed_in": "r²SCAN", "starting_structure": "a calculated one from the Alexandria database"}, "values": {"anisotropy_constant_MJ_per_m3": -0.69, "anisotropy_energy_meV_per_magnetic_atom": -0.13, "easy_plane_at_right_angles_to": "c", "direction_is_clear_of_the_k_point_error": true, "orbital_moments_μB": {"spins along c": {"Ni": 0.031, "Rh": 0.03}, "spins along a": {"Ni": 0.058, "Rh": 0.056}}}, "ground_state": {"method": "r²SCAN", "program": "dft", "energy_above_hull_meV_per_atom": null, "magnetic_order": "antiferromagnetic", "kind_of_order_is_decided_in_this_method": false}, "notes_on_the_results": {"notes": ["In the calculated order, spins are parallel out to 5.02 Å, and opposed in all of the Ni–Rh pairs at 5.29 Å and in all of the Rh–Rh pairs at 5.64 Å. The real crystal's pattern can be another.", "Spin–orbit coupling is added to the collinear state by second variation. In r²SCAN the spin moments within atomic spheres are Ni ±0.68, Rh ±0.45 μB. The magnetic atoms are taken to be those of Ni and Rh.", "The spins lie in the plane at right angles to c. Along c they cost 0.129 meV per magnetic atom more, so K = −0.69 MJ/m³, to within about 0.03 from the k-points and how they are summed.", "In meV per magnetic atom, the energy along a less that along c is made of −0.135 from spin–orbit coupling in second variation with smearing, +0.013 from removing the smearing and −0.006 from the dipolar fields between the atoms (without a sample's shape). Half the change in each element's spin–orbit energy is Ba −0.009, Ni −0.119, Rh +0.004. That splits what two elements cause together equally between them, and would add up to the first part if second order were exact.", "Orbital moments are means over a site's atoms, projected on orthogonalised (Löwdin) atomic orbitals, in second variation, and positive where parallel to the atom's spin.", "The dipolar part is summed over the spin density of the run without spin–orbit coupling. It leaves out each atom's field on itself, taking an atom to be all the points that lie nearest to it. With touching spheres as the atoms, it would be −0.007 meV per magnetic atom, in place of −0.006.", "In its projected form, r²SCAN sees the spin density only along the direction that is being tested, so a tilt of the spins away from that direction has no exchange field.", "The finest k-mesh has 3,136 points. The directions' energies are summed on it by tetrahedra, which have no smearing but converge more slowly with the k-mesh. The density, the spin and orbital moments and the elements' shares have a Gaussian smearing of 0.1 eV. The PAW data and the cutoff, of 528 eV, are the defaults of the DFT code.", "The remaining notes are on the crystal's structure and ground state.", "The magnetic order is undecided, since the lowest states are too close to rank with confidence.", "The energy above the hull isn't given."]}, "run_times": {"this_property": ["r²SCAN single point (8 atoms, 392 k-points, spin-polarised): 15 s on 4 vCPUs (Intel Xeon).", "NumPy and SciPy, dipolar sum over the spin density: 2 s on 4 vCPUs (Intel Xeon).", "r²SCAN single point with force-theorem magnetic anisotropy, continued from the converged state, 2 runs (8 atoms, 392 k-points, spin-polarised): 55 s and 3.7 min (3,136-point k-mesh for the non-self-consistent bands) on 4 vCPUs (Intel Xeon).", "Together these used 19 vCPU-minutes."]}}